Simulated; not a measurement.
{"formula": "YSi2", "space_group": "P6/mmm", "property": "dilute substitutional solute", "of": {"solute": "Ba"}, "method": {"name": "r²SCAN supercell, relaxed in a fixed cell and corrected for its strain", "program": "dft", "known_error": "In pure non-magnetic metals, plain r²SCAN missed 22 measured heats of solution by 0.13 eV on average and up to 0.5, 32 changes of volume by 0.6 Å³ and up to 3.8, with transition metals' the worst, and 18 bindings with a vacancy by 0.07 eV and up to 0.2, and all three heats at saturation were 0.3 to 0.7 eV too high; no compound was checked."}, "notes": ["One atom of Ba took the place of one of Y or Si in a supercell of 48 atoms that repeats every 10.7 Å, and the atoms were relaxed in the fixed cell. Each of two unlike sites was calculated.", "No site between the atoms was calculated. Each relaxation kept its starting symmetry, so a lower form with less would have been missed. Zero-point motion and the entropy of vibrations are left out.", "The remaining notes are on the crystal's structure and ground state.", "A real form can lie above another if it is made at high pressure or temperature. DFT can also misrank two forms, as r²SCAN puts rutile above anatase, and hcp Co above bcc."], "caution": "Some of these results are doubtful; see the notes after them.", "structure": {"cell": {"a": 4.066, "c": 4.002}, "sites": [["Y", "1a", 0, 0, 0], ["Si", "2d", "1/3", "2/3", 0.5]], "relaxed_in": "r²SCAN", "starting_structure": "a calculated one from the Materials Project"}, "values": {"replaces": "Y", "heat_of_solution_from_its_element_eV": -0.48, "chemical_potential_of_the_replaced_atom_for_that_heat_from_its_element_eV": -1.93, "heat_of_solution_at_saturation_eV": 0.89, "change_of_volume_Å3_per_solute_atom": 16.1, "strongest_binding_with_a_neighbouring_vacancy_that_is_not_rare_at_that_chemical_potential_eV": -0.06, "that_vacancy_is_of": "Si"}, "ground_state": {"method": "r²SCAN", "program": "dft", "energy_above_hull_meV_per_atom": 96, "magnetic_order": "none"}, "notes_on_the_results": {"notes": ["Its heat of solution on Y is −0.48 eV, counted from bcc Ba (space group Im-3m), so dissolving it gives off heat. That is for the growth of the host that favours the solute most, with a chemical potential, counted from the element at 0 K, of −1.93 eV for Y, in equilibrium with elemental Si. It would be 3.52 eV on Si, in the growth that favours each. At saturation the heat on Y is 0.89 eV, with chemical potentials, counted from the elements at 0 K, of −1.37 eV for Ba and −1.93 eV for Y, in equilibrium with solid BaSi₂ from the Materials Project. The higher that is, the less dissolves. The host lies 96 meV per atom above its competing phases, which set the chemical potentials. Its own atoms' are on average that much higher, and one element's may be several times that, which would shift the heats.", "Relaxing moves the nearest atoms: 12 Si by 0.07 Å outwards on average. By the cell's stress and the host's bulk modulus, each atom of Ba would swell the crystal by 16.1 Å³, or 84% of a mean atom's volume. For the fixed cell's strain, 0.05 eV has been taken off its energy there. For so large a misfit, larger cells changed the heats by up to 0.2 eV in our tests. No moment was put on the solute.", "Its binding energy with a vacancy of Si at 3.08 Å is −0.06 eV, so they repel. There the Ba, which is on Y, moves 0.07 Å towards the empty site. With other neighbours it is 0.08 eV for Y at 4.00 Å and −0.10 eV for Y at 4.07 Å. Each is counted from the solute and the vacancy in cells of their own, with every cell corrected for its strain. A lone vacancy takes −0.75 eV on Si and 1.31 eV on Y, in the growth for which the heat of solution is given. A kind that takes over 0.3 eV more than the cheapest is rare, and its binding doesn't count.", "The remaining notes are on the crystal's structure and ground state.", "Another structure of this formula, one from the Materials Project in space group I4_1/amd, lies 17 meV per atom below the crystal."]}, "run_times": {"this_property": ["Choice of a supercell: 3 s on 16 vCPUs (AMD EPYC).", "r²SCAN single point, 3 runs (3 atoms, 3,072 k-points): 8 to 15 s each on 4 vCPUs (AMD EPYC), summing to 38 s.", "r²SCAN single point, 8 runs (192 k-points): from 45 s to 2.9 min (both of those: 47 atoms) on 16 vCPUs (AMD EPYC), summing to 13 min.", "r²SCAN relaxation in a fixed cell, 14 runs (16 k-points): from 13 s (48 atoms, 4 steps) to 49 s (48 atoms, 11 steps) on 16 vCPUs (AMD EPYC), summing to 6.2 min.", "Together these used 5.3 vCPU-hours.", "Its runs, timed or not, include those on the perfect crystal, but not any shared ones behind its elements' energies and its competing phases."]}}